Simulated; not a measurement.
{"formula": "Sc2RhGa5", "space_group": "I4/mmm", "property": "Bader charges", "method": {"name": "r²SCAN, with Bader's analysis of the density", "program": "our DFT code", "known_error": "In our tests on over 100 crystals, our DFT code's and VASP's mean charges of an element differed by 0.01 e in the median, and by about 0.3 e at most, in perchlorates, where our DFT code's match a calculation with all the electrons."}, "notes": ["Sites are numbered by element in the order of the structure's list, and are given only where an element's atoms differ by 0.05 e or more.", "A Bader charge is not an oxidation state: in a salt it's usually smaller, and in an alloy it also counts how the atoms share the space.", "Our own script averages the atoms' charges, and gives any maximum of the density on a bond between two like atoms of a non-metal or metalloid to those atoms.", "Electrons between the atoms, as in an electride, count as an atom's unless the density has a maximum there."], "values": {"mean_charges_e": {"Sc": 1.46, "Rh": -1.04, "Ga": -0.38}, "charges_of_unlike_sites_e": {"Ga1": -0.48, "Ga2": -0.35}, "mean_basin_volumes_Å3": {"Sc": 10.6, "Rh": 20.8, "Ga": 17.6}}, "structure": {"cell": {"a": 5.654, "c": 8.139}, "sites": [["Sc", "4c", 0, 0.5, 0], ["Rh", "2a", 0, 0, 0], ["Ga", "2b", 0, 0, 0.5], ["Ga", "8f", 0.25, 0.25, 0.25]], "relaxed_in": "r²SCAN", "starting_structure": "a calculated one from the Alexandria database"}, "ground_state": {"method": "r²SCAN", "program": "our DFT code", "energy_above_hull_meV_per_atom": 111, "magnetic_order": "none"}, "run_times": {"this_property": ["Our DFT code, r²SCAN single point with Bader charges (8 atoms, 9×9×9 k-mesh): 19 s on 4 vCPUs (AMD EPYC)."]}}